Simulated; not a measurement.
{"material": "GaN with Mg on 37.5% of the cation sites and Mo on 12.5% of the cation sites, stress-free", "series": ["GaN with 3n Mg on cation sites and n Mo on cation sites, in a cell of 48 formula units, stress-free: the number n changes"], "method": "Plane-wave PAW DFT in our DFT code, with static nuclei, in a neutral periodic cell of 48 formula units, Ga24Mg18Mo6N48. Structures were searched with the learned potential PET-MAD, which also proposed the steps, and relaxed on r²SCAN+rVV10's forces at the k-point (¼, ¼, ¼). Values in r²SCAN, PBEsol and LDA are each relaxed again in that functional, on its own lattice, and HSE06's are single points on the r²SCAN+rVV10 structures. Energies, gaps and charges are taken on four k-points that include Γ, after a search for lower electronic states, which also tries spin in the main method, and in the others if the gap is narrow. A gap is between the last filled and the first empty level there, a defect's included. The smooth cutoff is centred at 570 eV, or 510 eV in HSE06. The cell's size and c/a are free, and it keeps its hexagonal or cubic shape. The cations are in one fixed quasi-random arrangement. Coordinations are Hoppe's effective ones, with their weighted bond lengths. The layered structure is the wurtzite's own cell, relaxed with each column's mean buckling held at zero, so it needn't be a minimum. Rock salt and zinc blende have a quasi-random arrangement of their own. Two cells' levels are lined up by the mean electrostatic potential at their N atoms. There is no vibrational, surface or interface energy.", "known_errors": ["The checks against measurements give mean differences, for r²SCAN+rVV10 unless another method is named. Our marks were set beforehand. A value's is in brackets, and changes between compositions or stresses have to be within 50% of their size, with 80% going the right way.", "The lattice constant a, against AlScN and GaScN films: 0.8% off on 13 values (mark 1%); the changes are 31% off; 9 of 9 go the right way. This met our marks.", "The ratio c/a, against AlScN, AlBN, GaScN and ZnMgO films: 0.9% off on 20 values (mark 1.5%); the changes are 33% off; 12 of 12 go the right way. This met our marks.", "The HSE06 gap, against AlScN, AlBN, AlYN and ZnMgO films: 12% off on 13 values (mark 10%); the changes are 39% off; 7 of 8 go the right way. This missed our marks.", "The dopant's share past which rock salt is lower than wurtzite, against where it first appears in films: 33% off on 4 values (mark 25%). This missed our marks. It's 49% against 35 to 40% in AlScN, 37% against 58% in ZnMgO, and 19% against 30% in AlCrN.", "Other dopants weren't checked, nor the effects of vacancies or strain.", "VASP's r²SCAN+rVV10 differs by 1% on 7 energies (of 339 meV per formula unit on average).", "In undoped crystals, on 33 energies (of 350 meV per formula unit on average), the differences from the RPA are 3% for r²SCAN+rVV10, 5% for r²SCAN, 9% for PBEsol, 6% for LDA and 4% for HSE06.", "A doped cell's stress-free phases are searched twice, the second time harder. So a lower form may remain.", "Another quasi-random arrangement of the dopants changed 36 energies between phases by 5% on average, and 27 meV per formula unit at most."], "doubts": ["Some of these results are doubtful; see the notes after them."], "energy_over_the_wurtzite_phase_meV_per_formula_unit": {"layered hexagonal (held flat)": {"r²SCAN+rVV10": 119.9, "r²SCAN": 132.2, "PBEsol": 108.2, "LDA": 101.0, "HSE06": 134.7, "methods_agree_on_the_sign": "yes"}, "rock salt": {"r²SCAN+rVV10": 193.3, "r²SCAN": 242.3, "PBEsol": 172.8, "LDA": 156.9, "HSE06": 247.9, "methods_agree_on_the_sign": "yes"}, "zinc blende": {"r²SCAN+rVV10": -24.8, "r²SCAN": -24.9, "PBEsol": -23.8, "LDA": -23.3, "HSE06": -25.2, "methods_agree_on_the_sign": "yes"}}, "lowest_of_these": {"r²SCAN+rVV10": "zinc blende", "r²SCAN": "zinc blende", "PBEsol": "zinc blende", "LDA": "zinc blende", "HSE06": "zinc blende"}, "changes": {"from": "GaN, stress-free", "the layered hexagonal (held flat) phase's energy over the wurtzite phase's, in meV per formula unit": {"r²SCAN+rVV10": -370.3, "r²SCAN": -363.2, "PBEsol": -359.9, "LDA": -386.0, "HSE06": -355.0, "methods_agree_on_the_sign": "yes"}, "the rock salt phase's energy over the wurtzite phase's, in meV per formula unit": {"r²SCAN+rVV10": -698.0, "r²SCAN": -704.8, "PBEsol": -687.7, "LDA": -723.7, "HSE06": -707.2, "methods_agree_on_the_sign": "yes"}, "the zinc blende phase's energy over the wurtzite phase's, in meV per formula unit": {"r²SCAN+rVV10": -38.5, "r²SCAN": -38.9, "PBEsol": -35.4, "LDA": -34.1, "HSE06": -44.1, "methods_agree_on_the_sign": "yes"}, "the wurtzite phase's gap, in eV": {"r²SCAN+rVV10": -2.32, "r²SCAN": -2.29, "PBEsol": -1.87, "LDA": -2.12, "HSE06": -2.75, "methods_agree_on_the_sign": "yes"}, "the wurtzite phase's last filled and first empty levels, in eV": {"HSE06": [0.85, -1.91]}}, "phases": {"wurtzite": {"search": "PET-MAD relaxed 51 starts, of which 51 kept this phase, and r²SCAN+rVV10 refined 2.", "r²SCAN+rVV10": {"a_A": 3.293, "c_A": 5.192, "c_over_a": 1.577, "mean_u": 0.3896, "least_and_most_buckling_of_a_column_A": [0.11, 0.73], "volume_per_cation_site_A3": 24.38, "by_element": {"Ga": {"coordination": 3.7, "bond_A": 1.937, "bader_charge_e": 1.64}, "Mg": {"coordination": 3.8, "bond_A": 2.061, "bader_charge_e": 1.7}, "Mo": {"coordination": 3.8, "bond_A": 1.867, "bader_charge_e": 2.22}, "N": {"coordination": 3.6, "bond_A": 1.96, "bader_charge_e": -1.73}}}, "r²SCAN": {"a_A": 3.299, "c_A": 5.213}, "PBEsol": {"a_A": 3.298, "c_A": 5.204}, "LDA": {"a_A": 3.267, "c_A": 5.146}, "gap_eV": {"r²SCAN+rVV10": 0.05, "r²SCAN": 0.07, "PBEsol": 0.02, "LDA": 0.01, "HSE06": 0.51}}, "layered hexagonal (held flat)": {"r²SCAN+rVV10": {"a_A": 3.431, "c_A": 4.53, "c_over_a": 1.32, "mean_u": 0.5, "least_and_most_buckling_of_a_column_A": [0.0, 0.0], "volume_per_cation_site_A3": 23.09, "by_element": {"Ga": {"coordination": 3.9, "bond_A": 1.975, "bader_charge_e": 1.67}, "Mg": {"coordination": 4.2, "bond_A": 2.096, "bader_charge_e": 1.71}, "Mo": {"coordination": 4.0, "bond_A": 1.909, "bader_charge_e": 2.25}, "N": {"coordination": 3.9, "bond_A": 1.996, "bader_charge_e": -1.76}}}, "r²SCAN": {"a_A": 3.437, "c_A": 4.551}, "PBEsol": {"a_A": 3.434, "c_A": 4.535}, "LDA": {"a_A": 3.4, "c_A": 4.487}, "gap_eV": {"r²SCAN+rVV10": 0.0, "r²SCAN": 0.0, "PBEsol": 0.0, "LDA": 0.0, "HSE06": 0.31}, "last_filled_and_first_empty_levels'_shifts_from_the_wurtzite_phase_eV": {"HSE06": [-0.11, -0.31]}}, "rock salt": {"search": "PET-MAD relaxed 51 starts, of which 51 kept this phase, and r²SCAN+rVV10 refined 2.", "r²SCAN+rVV10": {"a_A": 4.298, "volume_per_cation_site_A3": 19.84, "by_element": {"Ga": {"coordination": 5.3, "bond_A": 2.088, "bader_charge_e": 1.7}, "Mg": {"coordination": 5.8, "bond_A": 2.19, "bader_charge_e": 1.72}, "Mo": {"coordination": 4.3, "bond_A": 1.945, "bader_charge_e": 2.31}, "N": {"coordination": 5.2, "bond_A": 2.103, "bader_charge_e": -1.78}}}, "r²SCAN": {"a_A": 4.311}, "PBEsol": {"a_A": 4.305}, "LDA": {"a_A": 4.26}, "gap_eV": {"r²SCAN+rVV10": 1.25, "r²SCAN": 1.3, "PBEsol": 1.05, "LDA": 1.0, "HSE06": 1.93}, "last_filled_and_first_empty_levels'_shifts_from_the_wurtzite_phase_eV": {"HSE06": [-0.61, 0.81]}}, "zinc blende": {"search": "PET-MAD relaxed 51 starts, of which 51 kept this phase, and r²SCAN+rVV10 refined 2.", "r²SCAN+rVV10": {"a_A": 4.607, "volume_per_cation_site_A3": 24.45, "by_element": {"Ga": {"coordination": 3.7, "bond_A": 1.941, "bader_charge_e": 1.61}, "Mg": {"coordination": 3.8, "bond_A": 2.058, "bader_charge_e": 1.69}, "Mo": {"coordination": 3.9, "bond_A": 1.861, "bader_charge_e": 2.22}, "N": {"coordination": 3.6, "bond_A": 1.963, "bader_charge_e": -1.72}}}, "r²SCAN": {"a_A": 4.618}, "PBEsol": {"a_A": 4.615}, "LDA": {"a_A": 4.57}, "gap_eV": {"r²SCAN+rVV10": 0.7, "r²SCAN": 0.74, "PBEsol": 0.59, "LDA": 0.52, "HSE06": 1.34}, "last_filled_and_first_empty_levels'_shifts_from_the_wurtzite_phase_eV": {"HSE06": [-0.14, 0.69]}}}, "r²SCAN+rVV10_structure_of_the_wurtzite_phase": {"cell_A": [[9.879, 0.0, 0.0], [0.0, 11.407, 0.0], [0.0, 0.0, 10.384]], "fractional_positions": {"Ga": "0.9974 0.0037 0.0101; 0.1572 0.2481 0.0044; 0.9973 0.0012 0.4930; 0.1628 0.2417 0.4960; 0.9929 0.1677 0.7567; 0.1599 0.4186 0.7526; 0.9973 0.6833 0.2596; 0.9873 0.5035 0.5030; 0.9858 0.6639 0.7614; 0.3428 0.1654 0.2570; 0.5184 0.4079 0.2530; 0.5099 0.2491 0.4754; 0.4912 0.9132 0.2548; 0.5172 0.9144 0.7490; 0.8352 0.2548 0.0123; 0.6687 0.0013 0.4969; 0.8332 0.2516 0.5019; 0.6813 0.1588 0.7506; 0.8362 0.4117 0.7556; 0.6825 0.5085 0.0076; 0.8444 0.9078 0.2525; 0.6707 0.5032 0.4883; 0.8278 0.7423 0.4996; 0.6650 0.6770 0.7564", "Mg": "0.9916 0.1629 0.2541; 0.9942 0.5024 0.9970; 0.1553 0.7498 0.0156; 0.1671 0.9194 0.2618; 0.1561 0.7536 0.4819; 0.3328 0.9961 0.0079; 0.5070 0.2467 0.0073; 0.3397 0.0032 0.4851; 0.5044 0.7470 0.0014; 0.3337 0.6781 0.2739; 0.3391 0.4951 0.4889; 0.5068 0.7559 0.4968; 0.3310 0.6720 0.6803; 0.6720 0.1670 0.2502; 0.8266 0.4154 0.2553; 0.8351 0.7457 0.0029; 0.6602 0.6718 0.2513; 0.8292 0.9094 0.7394", "Mo": "0.1632 0.4129 0.2547; 0.1581 0.9196 0.7409; 0.3314 0.1690 0.7504; 0.4989 0.4149 0.7503; 0.3311 0.4942 0.0060; 0.6729 0.9998 0.9990", "N": "0.9957 0.9969 0.1892; 0.1735 0.2574 0.1904; 0.9972 0.1683 0.4558; 0.1531 0.4092 0.4356; 0.0035 0.0053 0.6972; 0.1688 0.2481 0.6968; 0.0007 0.1687 0.9420; 0.1752 0.4104 0.9406; 0.0196 0.4906 0.1982; 0.1610 0.7477 0.2097; 0.9874 0.6584 0.4436; 0.1613 0.9284 0.4664; 0.0011 0.4954 0.6935; 0.1463 0.7666 0.7020; 0.0017 0.6649 0.9373; 0.1582 0.9247 0.9209; 0.3374 0.0099 0.1999; 0.4939 0.2516 0.1981; 0.3349 0.1814 0.4498; 0.5127 0.4121 0.4412; 0.3354 0.0107 0.7071; 0.5003 0.2479 0.7081; 0.3222 0.1732 0.9247; 0.4951 0.4212 0.9330; 0.3266 0.4909 0.1922; 0.4920 0.7602 0.1928; 0.3299 0.6651 0.4772; 0.5132 0.9269 0.4366; 0.3388 0.4817 0.6991; 0.5053 0.7581 0.7044; 0.3256 0.6381 0.9560; 0.5148 0.9287 0.9384; 0.6729 0.9926 0.1743; 0.8352 0.2525 0.1887; 0.6730 0.1672 0.4512; 0.8320 0.4140 0.4563; 0.6632 0.0063 0.6873; 0.8351 0.2496 0.6955; 0.6760 0.1609 0.9401; 0.8251 0.4099 0.9381; 0.6577 0.4990 0.1860; 0.8362 0.7506 0.1972; 0.6702 0.6603 0.4495; 0.8342 0.9165 0.4452; 0.6543 0.4888 0.6978; 0.8309 0.7376 0.6882; 0.6670 0.6573 0.9361; 0.8299 0.9291 0.9412"}}, "notes_on_the_results": {"doubts": ["In the wurtzite phase our DFT code warned of no_initial_moments.", "In r²SCAN+rVV10 the wurtzite phase has almost no gap, for which these k-points are few.", "The search for electronic states lowered the layered phase by 0.03 eV a cell in r²SCAN+rVV10. The lower energy is used, but the atoms weren't relaxed again in that state.", "In the layered phase our DFT code warned of changed_order.", "In r²SCAN+rVV10 the layered phase has almost no gap, for which these k-points are few."]}, "run_times": ["one phase's search with PET-MAD, and its r²SCAN+rVV10 relaxations in our DFT code, 6 runs (96 atoms): 147 to 343 s each on 8 vCPUs (AMD EPYC, AMD EPYC 9755).", "one route's r²SCAN+rVV10 relaxations and elastic bands in our DFT code, with starts and steps from PET-MAD (96 atoms): 7,984 s on 8 vCPUs (AMD EPYC 9755).", "r²SCAN+rVV10 single points in our DFT code, with a search for lower electronic states and Bader charges (96 atoms): 3,635 s on 8 vCPUs (AMD EPYC 9755).", "the phases, bands and saddle relaxed again in r²SCAN, in our DFT code, with steps from PET-MAD (96 atoms): 6,812 s on 8 vCPUs (AMD EPYC 9755).", "r²SCAN single points in our DFT code, with a search for lower electronic states (96 atoms): 2,722 s on 8 vCPUs (AMD EPYC 9755).", "the phases, bands and saddle relaxed again in PBEsol, in our DFT code, with steps from PET-MAD (96 atoms): 6,524 s on 8 vCPUs (AMD EPYC 9755).", "PBEsol single points in our DFT code, with a search for lower electronic states (96 atoms): 1,750 s on 8 vCPUs (AMD EPYC 9755).", "the phases, bands and saddle relaxed again in LDA, in our DFT code, with steps from PET-MAD (96 atoms): 11,487 s on 8 vCPUs (AMD EPYC 9755).", "LDA single points in our DFT code, with a search for lower electronic states (96 atoms): 1,763 s on 8 vCPUs (AMD EPYC 9755).", "HSE06 single points in our DFT code, with a search for lower electronic states (96 atoms): 211 s on one H100."]}